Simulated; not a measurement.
{"formula": "Hg4Te3Se", "space_group": "Pmn2_1", "property": "band gap", "method": {"name": "HSE06, without phonons or spin–orbit coupling, but for the values that name the coupling", "program": "dft", "known_error": "In our tests HSE06 closed several narrow gaps, of up to 0.3 eV, and an optical one of 0.75 eV. A zero can also be false where the real crystal has a lower symmetry."}, "notes": ["The calculation keeps the crystal's symmetry, so it could miss a gap that needs orbitals or charges to order, or atoms to pair."], "caution": "The crystal's structure or ground state is in some doubt; see the notes after the results.", "values": {"band_gap_eV": 0.0, "band_gap_with_spin_orbit_eV": 0.0}, "structure": {"cell": {"a": 9.084, "b": 7.853, "c": 7.461}, "sites": [["Hg", "2a", 0, 0.1489, 0], ["Hg", "2a", 0, 0.8268, 0.4817], ["Hg", "4b", 0.2422, 0.6688, 0.006], ["Te", "2a", 0, 0.1616, 0.6225], ["Te", "4b", 0.2481, 0.3293, 0.1262], ["Se", "2a", 0, 0.8292, 0.1235]], "relaxed_in": "r²SCAN+rVV10", "starting_structure": "a calculated one from the Alexandria database"}, "ground_state": {"method": "r²SCAN+rVV10", "program": "dft", "energy_above_hull_meV_per_atom": 16, "band_gap_eV": 0.0, "band_gap_with_spin_orbit_eV": 0.0, "magnetic_order": "none"}, "notes_on_the_results": {"notes": ["The bands touch, cross or nearly do, so any gap is under 0.05 eV.", "The band edges aren't followed once the gap has closed, so how far the bands overlap or have crossed is unknown.", "When HSE06 is made self-consistent with spin–orbit coupling, any gap is still under 0.05 eV.", "The remaining notes are on the crystal's structure and ground state.", "The ground state's bands, in r²SCAN+rVV10, touch or overlap only slightly, and that functional can close a real gap."]}, "run_times": {"this_property": ["HSE06 single point with band energies (16 atoms, 36 k-points, bands at 1 k-point): 4.9 min on 32 vCPUs (AMD EPYC).", "HSE06+SOC single point with band energies (16 atoms, 36 k-points, bands at 1 k-point): 4.8 h on 8 vCPUs (AMD EPYC).", "Together these used 41 vCPU-hours."]}}